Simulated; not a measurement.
{"formula": "Tl2ReBr2Cl4", "space_group": "I4/mmm", "property": "a calculation that gave no result", "of": {"calculation": "magnetocrystalline anisotropy", "settings": {"functional": "r2SCAN", "self-consistent": false}}, "method": {"name": "magnetocrystalline anisotropy, for the crystal as relaxed in r²SCAN+rVV10", "program": "dft"}, "notes": ["The remaining notes are on the crystal's structure and ground state.", "Without a U, the gap in r²SCAN+rVV10 of a compound with moments on an open d shell can be several times too narrow.", "With spin–orbit coupling a gap in r²SCAN+rVV10 is usually too narrow, so it needn't be nearer the real one than the gap without.", "The magnetic orders were compared without spin–orbit coupling, which is strong on Re, and can change which is lowest.", "r²SCAN+rVV10 can choose the wrong magnetic order, or give one to a crystal that really has none."], "structure": {"cell": {"a": 6.962, "c": 10.051}, "sites": [["Tl", "4d", 0, 0.5, 0.25], ["Re", "2a", 0, 0, 0], ["Br", "4e", 0, 0, 0.2498], ["Cl", "8h", 0.2391, 0.2391, 0]], "relaxed_in": "r²SCAN+rVV10", "starting_structure": "a calculated one from the Alexandria database"}, "ground_state": {"method": "r²SCAN+rVV10", "program": "dft", "energy_above_hull_meV_per_atom": 1, "magnetic_order": "antiferromagnetic"}, "notes_on_the_results": {"notes": ["The anisotropy is not settled, since second variation couldn't be solved, and self-consistent runs alone aren't made for an order of so low a symmetry. The finest k-mesh has 24 points, with a smearing of 0.05 eV.", "The remaining notes are on the crystal's structure and ground state.", "The crystal's relaxation began in space group C2/m with 9 atoms in the primitive cell, and ended within 0.03 Å of the higher symmetry of space group I4/mmm."]}, "run_times": {"this_calculation": ["r²SCAN single point with force-theorem magnetic anisotropy, stopped by an error (18 atoms, 24 k-points, spin-polarised): 74 s on 16 vCPUs (Intel Xeon).", "r²SCAN single point (18 atoms, 24 k-points, spin-polarised): 42 s on 4 vCPUs (Intel Xeon).", "pymatgen, Ewald sums of magnetic dipoles: 1 s on 4 vCPUs (Intel Xeon).", "Together these used 23 vCPU-minutes."]}}